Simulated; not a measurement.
{"formula": "AlTiO3", "space_group": "P1", "property": "band gap and magnetic moments under pressure", "method": {"name": "r²SCAN+U (U = 1.4 eV on Ti), from cells of slightly less and more volume with the shape and atoms relaxed, at 0 K", "program": "dft", "known_error": "In our tests of r²SCAN on nine mostly stiff crystals without moments, the gap's dE/d ln V was on average 1.0 eV from the measured one and its dE/dP 7 meV per GPa, though a soft crystal's error per GPa can be many times that, and those tests say nothing of a magnet's slopes."}, "notes": ["The remaining notes are on the crystal's structure and ground state.", "The crystal's structure is within 0.1 Å of space group P-1.", "r²SCAN+U can choose the wrong magnetic order, or give one to a crystal that really has none.", "A U can give moments to a compound with one d electron that really has none, as it does the metal SrVO₃, and VO₂, whose ions really pair.", "With a U, an order of the d orbitals can distort a crystal far more than it really does."], "structure": {"cell": {"a": 4.926, "b": 4.933, "c": 5.328, "alpha": 63.46, "beta": 63.83, "gamma": 60.2}, "sites": [["Al", "1a", 0, 0, 0], ["Al", "1a", 0.3038, 0.3044, 0.0909], ["Ti", "1a", 0.5147, 0.5011, 0.4851], ["Ti", "1a", 0.7854, 0.8113, 0.6061], ["O", "1a", 0.1069, 0.7061, 0.8117], ["O", "1a", 0.2078, 0.5893, 0.2889], ["O", "1a", 0.3817, 0.0916, 0.8098], ["O", "1a", 0.6009, 0.9258, 0.2712], ["O", "1a", 0.7113, 0.3762, 0.8073], ["O", "1a", 0.9366, 0.199, 0.2771]], "relaxed_in": "r²SCAN+U (U = 1.4 eV on Ti)", "starting_structure": "a calculated one from the Alexandria database"}, "values": {"gap_slope_with_pressure_meV_per_GPa": -10.8, "gap_slope_with_log_volume_eV": 2.45, "least_direct_gap_slope_with_log_volume_eV": 2.29, "log_moment_slope_with_log_volume": 0.15, "hydrostatic_bulk_modulus_GPa": 226}, "ground_state": {"method": "r²SCAN+U", "program": "dft", "energy_above_hull_meV_per_atom": 33, "band_gap_eV": 1.4, "magnetic_order": "antiferromagnetic"}, "notes_on_the_results": {"notes": ["With 2% less and more volume (steps of 0.02 in ln V), and the shape and atoms relaxed, in the same magnetic order, the pressure changes by +4.70 and −4.34 GPa, which is a bulk modulus of 226 GPa. Each 1% of volume changes a by 0.33%, b by 0.37% and c by 0.35%, and the angles too.", "The r²SCAN+U gap changes by −49 meV when squeezed and by +49 meV when stretched, so dE/d ln V is 2.45 eV and dE/dP is −10.8 meV per GPa.", "The least direct gap changes by −46 meV when squeezed and by +45 meV when stretched, so its dE/d ln V is 2.29 eV and its dE/dP is −10.1 meV per GPa.", "The integral of the spin density's size, which is 0.21 μB per atom, changes by −0.29% when squeezed and by +0.30% when stretched, so d ln m/d ln V is 0.15.", "The remaining notes are on the crystal's structure and ground state.", "The crystal's relaxation began in space group R-3 with 10 atoms in the primitive cell, and didn't keep that symmetry."]}, "run_times": {"this_property": ["r²SCAN+U relaxation in a fixed cell, 9 runs (20 atoms, 200 k-points, spin-polarised): from 55 s (2 steps) to 3.3 min (6 steps) on 16 vCPUs (AMD EPYC), summing to 20 min.", "r²SCAN+U single point with band energies, 3 runs (20 atoms, 200 k-points, bands at 73 k-points, spin-polarised): 34 to 44 s each on 16 vCPUs (AMD EPYC), summing to 2.0 min.", "Together these used 6.0 vCPU-hours."]}}